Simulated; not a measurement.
{"formula": "Rb3ZrS3", "space_group": "C2/m", "property": "refractive index and optical absorption", "method": {"name": "r²SCAN+rVV10 by independent particles, moved to HSE06's gap, without excitons, local fields, phonons or spin–orbit coupling", "program": "dft", "known_error": "In our tests on 54 crystals with direct gaps over 1.2 eV, it missed the refractive index measured below the gap by 3% on average, while Abbe numbers were about a quarter too high, and absorption near the edge was often only half the measured."}, "caution": "Some of these results are doubtful; see the notes after them.", "values": {"refractive_index_at_long_wavelengths": 2.2, "electronic_permittivity": 4.87, "refractive_index_at_589_nm": 2.06, "refractive_index_at_589_nm_by_polarisation": {"at 16° from a": 1.7, "along b": 2.04, "at 28° from c": 2.43}, "birefringence_at_long_wavelengths": 0.496, "birefringence_at_589_nm": 0.732, "abbe_number": null, "onset_of_direct_absorption_at_1_per_μm_eV": 1.09, "onset_above_band_gap_eV": 0.23, "onset_of_direct_absorption_at_10_per_μm_eV": 1.53, "direct_absorption_at_589_nm_per_μm": 4.2, "efficiency_of_an_ideal_solar_cell_0.5_μm_thick_by_direct_absorption_percent": 22.8}, "structure": {"cell": {"a": 8.938, "b": 13.39, "c": 7.955, "beta": 102.62}, "sites": [["Rb", "4g", 0, 0.1725, 0], ["Rb", "4h", 0, 0.266, 0.5], ["Rb", "4i", 0.3859, 0, 0.1462], ["Zr", "4i", 0.166, 0, 0.6386], ["S", "4i", 0.0997, 0, 0.314], ["S", "8j", 0.2056, 0.3522, 0.2249]], "relaxed_in": "r²SCAN+rVV10", "starting_structure": "a calculated one from the Open Quantum Materials Database"}, "ground_state": {"method": "r²SCAN+rVV10", "program": "dft", "energy_above_hull_meV_per_atom": 45, "magnetic_order": "none"}, "notes_on_the_results": {"notes": ["Every transition is moved up by 0.32 eV, which makes the least direct gap 1.05 eV, as in HSE06. The band gap in HSE06 is 0.86 eV, and without phonons nothing is absorbed between the two.", "The transition across r²SCAN+rVV10's least direct gap, at Γ, is forbidden or nearly so: its Kane energy 2|p|²/m is under 0.01 eV. No transition at that point up to 3.0 eV higher has a mean Kane energy of 1 eV.", "Some polarisation reaches 1 per μm at 1.05 eV, and at 1.58 eV all of them do, a spread of 0.53 eV. The first polarisation lies perpendicular to the bc plane and the last along b, 90° apart.", "Up to 8 eV, the mean ε₂, smoothed by 0.1 eV, has 5 peaks, of which the lowest in energy and the most prominent are 3.1 at 1.5 eV, 2.6 at 3.3 eV, 5.4 at 5.4 eV and 4.1 at 6.5 eV.", "Light of 589 nm lies above the direct gap, so the index there is the real part of a complex one, which we haven't tested and which can change fast with the wavelength. The mean index rises by 0.1346 from 656 to 486 nm, for an Abbe number of 7.9, which doesn't count, since the crystal absorbs at or near those wavelengths.", "The mean indices, the absorption, its onsets and the efficiency are from n and k averaged over the three principal polarisations, whose permittivities are the eigenvalues of the complex tensor. The electronic permittivity is the mean of those eigenvalues in the static limit, and so needn't be the mean index squared. At 589 nm the three polarisations have indices of 1.70, 2.04 and 2.43, and coefficients 4πk/λ of 8.6, 0.77 and 3.4 per μm. The onsets that are given for single polarisations are for linear ones, which needn't be these. Where the polarisations differ much, a real film or powder can be far from their mean, depending on its grains' size and orientation.", "Sunlight (AM1.5G) offers 52.2 mA/cm² above the band gap of 0.86 eV, of which a film 500 nm thick on a mirror, with no reflection at its front, absorbs 43.8 by direct transitions. With only the radiative loss of a perfect absorber with that gap, a film's efficiency would be 22.8%.", "The onsets share the error of HSE06's gap. In our tests on 27 semiconductors to which it gave under 1 eV, HSE06 missed the measured gap by 0.2 eV on average.", "The remaining notes are on the crystal's structure and ground state.", "At its size, the gap in r²SCAN+rVV10 is typically 20 to 40% too narrow, by our tests, and can be under half the real one."]}, "run_times": {"this_property": ["HSE06 single point with band energies (14 atoms, 36 k-points, bands at 5 k-points): 25 s on 32 vCPUs (AMD EPYC).", "r²SCAN+rVV10 single point with independent-particle optics (14 atoms, 80 k-points, 147 bands, k·p interpolation between the k-points): 26 s on 16 vCPUs (AMD EPYC).", "r²SCAN+rVV10 single point with independent-particle optics (14 atoms, 80 k-points, 1 k-point for the optics, 34 empty bands): 33 s on 16 vCPUs (Intel Xeon).", "Together these used 29 vCPU-minutes."]}}